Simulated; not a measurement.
{"formula": "NbNiCuZn", "space_group": "F-43m", "property": "optical response and colour of a metal", "method": {"name": "r²SCAN", "program": "dft", "known_error": "In our tests on 21 metals, its reflectance near 633 nm missed the measured one by 4 percentage points in the median, but by 19 to 28 in copper, TiN and AuAl₂, and in an earlier test by 38 in VN."}, "notes": ["The spectrum is that of independent particles, without local fields or spin–orbit coupling. The free electrons' damping isn't calculated, but taken as 0.1 eV. The transitions between bands are smeared by 0.1 eV, and their lifetimes, which would smooth peaks and dips, are left out.", "A reflectance is a flat surface's at normal incidence, and the colour is that of its mirror reflection in daylight. They and ε are means over polarisations. The film is free-standing and has that mean ε, and the sunlight is AM1.5G. The sphere is far smaller than the wavelength, and a value for a range is a mean over photon energy. The dip is the lowest clear local minimum from 390 to 750 nm, and its place is only rough.", "r²SCAN puts the filled d bands of Cu too high, so any transitions from them begin too low, in a true metal by some tenths of an eV.", "The lowest plasmon is taken as the first energy at which ε₁ rises through zero with an ε₂ under 2, or under 5 if that zero is sharp. The strongest peak of energy loss can lie far higher. Over 8 eV ε₁ often grazes zero, so the plasmon can be many eV wide, and another zero could have counted. Its energy hasn't been tested against measurement."], "values": {"unscreened_plasma_energy_of_free_electrons_eV": 2.82, "lowest_plasmon_eV": 15.44, "interband_onset_eV": 0.32, "reflectance_percent": {"450 nm": 53, "550 nm": 50, "633 nm": 55, "650 nm": 54}, "permittivity_at_633_nm": {"ε1": 5.1, "ε2": 26}, "dip_in_reflectance": {"wavelength_nm": 740, "reflectance_percent": 49}, "interband_ε2": {"0.5 eV": 17, "0.75 eV": 64, "1 eV": 45, "1.25 eV": 33, "1.5 eV": 24, "2 eV": 25, "3 eV": 15, "5 eV": 11}, "colour_CIELAB": {"L*": 77, "a*": 2, "b*": -1, "C*": 2}, "sunlight_absorbed_by_an_opaque_piece_percent": 44, "daylight_through_a_10_nm_film_percent": 21, "absorption_of_a_small_sphere_in_water_um2_per_um3": {"400 to 700 nm": 12, "700 to 1350 nm": 4.7}, "mean_interband_ε2_from_800_to_2500_nm": 41}, "structure": {"cell": {"a": 5.958}, "sites": [["Nb", "4a", 0, 0, 0], ["Ni", "4c", 0.25, 0.25, 0.25], ["Cu", "4d", 0.75, 0.75, 0.75], ["Zn", "4b", 0.5, 0.5, 0.5]], "relaxed_in": "r²SCAN", "starting_structure": "a calculated one from the Open Quantum Materials Database"}, "ground_state": {"method": "r²SCAN", "program": "dft", "energy_above_hull_meV_per_atom": 44, "magnetic_order": "none"}, "notes_on_the_results": {"notes": ["The mean ε₁ first rises through zero at 0.34 eV, but with an ε₂ of 20 that is too damped to count as a plasmon. The lowest zero that is sharp, or has little loss, is the plasmon at 15.44 eV.", "Up to 8 eV, the mean ε₂ of the transitions between bands has local peaks of 64 at 0.8 eV, 21 at 3.7 eV and 11 at 5.1 eV. It first reaches 1 at 0.32 eV. A clear window, in which it stays under 1 just above the plasmon, is looked for only where the plasmon lies under 5 eV.", "Between 0.5 and 5 eV, a small sphere of it in water absorbs with its most prominent peak at 4.77 eV, where its cross-section for each volume is 55 μm² per μm³ and ε is −1.8 + 8.9i. The sphere's plasmon needs ε₁ near −3.5 and a small ε₂."]}, "run_times": {"this_property": ["r²SCAN single point with independent-particle optics (4 atoms, 10×10×10 k-mesh, 60 bands, k·p interpolation between the k-points): 25 s on 4 vCPUs (AMD EPYC)."]}}